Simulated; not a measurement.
{"fragment": "CH", "formula": "CH", "covered_by": "Si*, 14 in the cell, or 13.4 a nm²", "face": "δ-Ni₂Si(100)", "about": "Part of a network of reactions for the thermal atomic layer deposition of Ni2Si on itself. The slab was cut from the crystal at rev-vdW-DF2's lattice (a = 5.016, b = 3.715, c = 7.040 Å), and is 6.9 Å thick, with its lowest 44% of atoms held and Ni outermost. In rev-vdW-DF2 it had the lowest surface energy, by only 1 to 3%, of 57 endings of 9 low-index faces that aren't polar, each in its smallest cell, at chemical potentials midway between those of the film's equilibria with its two neighbouring solids. In rev-vdW-DF2's tests of this slab with Cl, CO and an adatom, a finer k-mesh than the energies' moved an energy of adsorption by up to 0.007 eV (0.5%), a wider cell (where the site was the same) by 0.009 eV (0.7%), and more held layers by 0.07 eV (5.0%), where the percentages are of those energies' mean size. The film is taken to be this form of the crystal, though it may grow in another, or be amorphous.", "method": "Plane-wave PAW DFT in our DFT code. rev-vdW-DF2 made the structures and vibrations, from starts that learned potentials proposed, and r²SCAN+rVV10, optB88-vdW and RPBE are single points on those structures. optB88-vdW is close kin to rev-vdW-DF2, so their agreement shows little. RPBE has no dispersion, so it binds large fragments too weakly, to the slab and to each other. A star marks what is adsorbed. Energies are electronic, with no zero-point energy unless they say so. PET-MAD ran with D3 dispersion. The slab is Ni48Si24, with its lowest 32 atoms held, in a cell of 1.05 nm² by 22.5 Å, with a dipole correction. Its k-mesh is 2×2 shifted for structures and 3×3 for energies, which are extrapolated from a Gaussian smearing of 0.2 eV. Each energy had a search for lower electronic states. rev-vdW-DF2's also tested for a magnet, and the other methods have spin only where it found one. In a bond or a structure the slab's atoms are marked (s) and the layer's (l), and z is from the slab's highest atom under the layer alone. Atoms count as bonded within 1.22 times the sum of their covalent radii plus 0.1 Å, and hollows of different stacking aren't told apart. Wavenumbers are with the slab held still, so by the reduced mass the stretch of a bond to one of its atoms is too low, by up to about half where that atom is much the lighter. The layer is held still too, so the stretch of a heavy atom's bond to one of its light atoms can be several times too low. The layer serves as the surface. Its atoms stay near their places in the lowest arrangement found in which all touch the slab, and none of the slab's moves by over about 1.8 Å. Each energy is taken against that layer alone. Whatever the equation names is added to the whole layer. Whether such a layer would form, or last at a process's temperature, isn't tested here.", "the_layer_alone_in_rev-vdW-DF2": {"copies_by_their_bonds": {"Si to 2 Ni": 4, "Si to 3 Ni and 2 Si": 4, "Si to 2 Ni and 1 Si": 2, "Si to 3 Ni and 1 Si": 2, "Si to 1 Ni": 2}, "contacts_of_bonding_length_between_copies": {"Si–Si": 18}}, "known_errors": ["Against 9 binding energies of H, O and small molecules on Ru, Rh and Ir, derived from measurements, the mean absolute error was 0.33 eV (29% of the mean size) in rev-vdW-DF2, 0.49 (43%) in r²SCAN+rVV10, 0.33 (29%) in optB88-vdW and 0.29 (25%) in RPBE. In rev-vdW-DF2, all of them were too strong. RPBE's error is mostly that of NH₃ and two alkanes, which it binds too weakly or not at all. In rev-vdW-DF2, 7 differences between them of over 0.2 eV (0.61 on average) were 25% off, and 100% had the right sign. So rev-vdW-DF2 missed our pass mark (0.2 eV and 25%, with differences under 50% off and 85% right in sign). Trends between faces are barely tested. No measured case had a halogen, a precursor or a large ligand, or was on Mo or a compound.", "That check is of clean faces. Among spectators only two values were checked, water's binding among O on Ru and CO's barrier to burning among O on Rh (with 0.44 of a layer, against the measured 0.5), and the mean absolute error was 0.18 eV (20% of the mean size) in rev-vdW-DF2, 0.33 (37%) in r²SCAN+rVV10, 0.18 (21%) in optB88-vdW and 0.27 (30%) in RPBE. These are too few for a pass.", "A lower arrangement may exist. A fragment that is no step's reactant has seldom had such a start.", "Of 161 random states and tops on covered faces, a search twice as long from another seed found one lower by over 0.1 eV for 29 (18%), by 1.12 eV at most, and only a higher one for 25. It found one for 1 of the 2 that had none.", "In 14 random cases with no spin in the narrower cells, VASP's r²SCAN+rVV10 gave the saddles' heights over their two ends within 0.008 eV of this program's on average (1.0% of their mean size), and 0.04 eV at worst."], "search": "The learned potential PET-MAD relaxed 32 starts, and then 16 changes to the lowest. Another learned potential relaxed the lowest again, with more starts. DFT relaxed 2 of the proposed structures.", "reaction": "CH4(g) → CH* + 1.5 H2(g)", "its_energy_eV": {"covered": {"rev-vdW-DF2": 0.71, "r²SCAN+rVV10": 0.66, "optB88-vdW": 0.72, "RPBE": 1.07, "range": "0.41 eV, 52% of their mean size (0.06 eV without RPBE)", "signs": "agree"}, "clean": {"rev-vdW-DF2": 1.55, "r²SCAN+rVV10": 1.61, "optB88-vdW": 1.56, "RPBE": 1.99}}, "rise_from_the_clean_face_eV": {"rev-vdW-DF2": -0.84, "r²SCAN+rVV10": -0.95, "optB88-vdW": -0.84, "RPBE": -0.92, "range": "0.11 eV, 12% of their mean size (0.11 eV without RPBE)", "signs": "agree"}, "in_rev-vdW-DF2": {"bonded": "C to 3 Si", "bonded_on_the_clean_face": "C to 3 Ni and 1 Si", "bonds_to_the_slab_Å": {"C1–Si(l)": [1.91, 1.91, 1.93]}, "own_bonds_Å": {"C1–H2": 1.1}, "bader_charge_e": -1.88, "bader_charges_e": {"C1": -1.94, "H2": 0.06}, "work_function_eV": {"the_layer_alone": 4.92, "with_it": 4.7}, "wavenumbers_cm-1": "462 535 564 789 886 2996", "structure_Å": "C1 0.00 0.00 2.00; H2 0.34 0.32 3.00; Si(l) -1.74 0.61 1.49; Si(l) 0.57 -1.76 1.46; Si(l) 0.84 0.79 0.48"}, "run_times": ["a search for a fragment's layers with the learned potential PET-MAD (97 atoms): 3,870 s on 16 vCPUs (AMD EPYC).", "anneals by molecular dynamics, and relaxations with a learned potential, and not DFT (86 atoms): 100 s on one shared H100.", "relaxations with a learned potential, and not DFT, 2 runs (86 to 88 atoms): 1 to 3 s each on one shared H100.", "rev-vdW-DF2 relaxation of a slab in our DFT code, 7 runs (86 to 88 atoms): 56 to 94 s each on 16 vCPUs (AMD EPYC).", "rev-vdW-DF2 single point on a slab in our DFT code, with a search for lower electronic states, 3 runs (86 to 88 atoms): 22 to 291 s each on 16 vCPUs (AMD EPYC).", "a search for a fragment's poses with the learned potential PET-MAD (88 atoms): 133 s on 16 vCPUs (AMD EPYC).", "r²SCAN+rVV10 single point on a slab in our DFT code, with a search for lower electronic states, 2 runs (86 to 88 atoms): 149 to 279 s each on 16 vCPUs (AMD EPYC).", "optB88-vdW single point on a slab in our DFT code, with a search for lower electronic states, 2 runs (86 to 88 atoms): 45 to 50 s each on 16 vCPUs (AMD EPYC).", "RPBE single point on a slab in our DFT code, with a search for lower electronic states, 2 runs (86 to 88 atoms): 43 to 140 s each on 16 vCPUs (AMD EPYC, Intel Xeon).", "rev-vdW-DF2 force constants of an adsorbate by finite differences in our DFT code (88 atoms): 383 s on 16 vCPUs (Intel Xeon)."]}